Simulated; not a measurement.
{"formula": "Li3FeO4", "space_group": "P2/c", "property": "band gap", "method": {"name": "HSE06, without phonons or spin–orbit coupling", "program": "dft", "known_error": "In our tests on 44 magnetic insulators of 3d metals, HSE06 missed the measured gap, mostly an edge of absorption, by 0.7 eV on average, and was usually too wide."}, "notes": ["HSE06's band edges were sought on its k-mesh, at points where the ground state's bands lie at or near their edges, and where its own levels pointed to a narrower gap. So a place that symmetry doesn't fix is usually taken from those bands, and is only rough.", "Excitations within a partly filled d shell can absorb light far below this gap.", "Coordinates of k are in the reciprocal axes of the conventional cell.", "The remaining notes are on the crystal's structure and ground state.", "r²SCAN+U can choose the wrong magnetic order, or give one to a crystal that really has none."], "values": {"band_gap_eV": 2.66, "gap_type": "indirect", "valence_top_at": "Γ", "conduction_bottom_at": "near k = (0.26, 0.02, −0.39)", "least_direct_gap_eV": 2.73, "least_direct_gap_at": "near k = (0.32, 0, −0.36)", "sizes_of_the_largest_moments_within_atomic_spheres_μB": {"Fe": 2.57}}, "structure": {"cell": {"a": 4.996, "b": 5.715, "c": 4.882, "beta": 110.26}, "sites": [["Li", "2e", 0, 0.1182, 0.25], ["Li", "2e", 0, 0.6318, 0.25], ["Li", "2f", 0.5, 0.8816, 0.25], ["Fe", "2f", 0.5, 0.3605, 0.25], ["O", "4g", 0.2625, 0.1486, 0.0284], ["O", "4g", 0.2833, 0.3921, 0.4916]], "relaxed_in": "r²SCAN+U (U = 2.5 eV on Fe)", "starting_structure": "a calculated one from the Open Quantum Materials Database"}, "ground_state": {"method": "r²SCAN+U", "program": "dft", "energy_above_hull_meV_per_atom": 0, "band_gap_eV": 1.58, "magnetic_order": "antiferromagnetic"}, "run_times": {"this_property": ["HSE06 single point with band energies (16 atoms, 60 k-points, bands at 11 k-points, spin-polarised): 57 s on 16 vCPUs (Intel Xeon)."]}}